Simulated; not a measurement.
{"formula": "Ti7Pd", "space_group": "I4/mmm", "property": "magnetic ground state among collinear orders", "method": {"name": "r²SCAN", "program": "dft", "known_error": "On metals with no moment on V to Ni or in an f shell in our tests, it told rightly whether a magnet has a net moment or is an antiferromagnet in 4 of 7, gave moments to 7 of 18 that have no magnetic order, and made weak magnets' moments several times too large. Its competing phases and elements may have used any of our builds. Put on one zero, their energies agreed within 0.13 meV per atom in nine of ten, but about one magnetic run in fifty ended in another state."}, "notes": ["The moments are spins alone, and a site's is that within a sphere whose radius is about 0.4 of its atom's shortest bond.", "A label such as Ti1 counts that element's sites, in the structure's order.", "r²SCAN can give a metal moments that are too large, or that the real one lacks, and can choose the wrong order."], "caution": "Some of these results are doubtful; see the notes after them.", "values": {"magnetic_order": "antiferromagnetic", "kind_of_order_is_decided_in_this_method": true, "net_moment_μB_per_formula_unit": 0.0, "site_moments_μB": {"Ti1": [1.28, -1.28], "Ti2": [1.11, -1.11], "Ti3": [0.26, -0.26]}, "list_of_orders": [{"order": "the ground state's order (spins opposed in all of the Ti2–Ti3 pairs at 2.78 Å and none at 2.83 Å)", "energy_meV_per_magnetic_atom": -95}, {"order": "spins opposed in half of the Ti2–Ti3 pairs at 2.78 Å and half at 2.83 Å", "energy_meV_per_magnetic_atom": -53}, {"order": "spins opposed in none of the Ti2–Ti3 pairs at 2.78 Å and all at 2.83 Å", "energy_meV_per_magnetic_atom": -12.6}, {"order": "parallel spins", "energy_meV_per_magnetic_atom": 0}]}, "structure": {"cell": {"a": 4.568, "c": 12.919}, "sites": [["Ti", "2a", 0, 0, 0], ["Ti", "4e", 0, 0, 0.2467], ["Ti", "8g", 0, 0.5, 0.1243], ["Pd", "2b", 0, 0, 0.5]], "relaxed_in": "r²SCAN", "starting_structure": "a calculated one from the Alexandria database"}, "ground_state": {"method": "r²SCAN", "program": "dft", "energy_above_hull_meV_per_atom": 54}, "notes_on_the_results": {"notes": ["By their coarse meshes of k-points, the list's energies can be several meV off.", "Spins are opposed in all of the Ti1–Ti2 pairs at 3.19 Å and in all of the Ti2–Ti2 pairs at 3.23 Å. The spins form alternating (102) layers, 1.9 Å apart.", "This is the lowest state found from 26 collinear starts. The list's distances and energies, per magnetic atom, are from rougher runs with fewer k-points, on one structure close to the final one. With the two compared states relaxed and with the full k-points, this state lies 53 meV per magnetic atom below parallel spins. The atoms that count as magnetic here are 3/7 of the Ti."]}}